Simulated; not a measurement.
{"formula": "KSbPo2", "space_group": "C2/c", "property": "refractive index and optical absorption", "method": {"name": "r²SCAN+rVV10 by independent particles, moved to HSE06's gap, without excitons, local fields, phonons or spin–orbit coupling", "program": "dft", "known_error": "In our test on PbTe, whose gap spin–orbit coupling nearly closes, this method falsely made it a solar cell of 28% efficiency."}, "notes": ["If p, d or f levels of Sb and Po form a band edge, spin–orbit coupling mixes them, which can shrink the spread between polarisations.", "The onsets share the error of HSE06's gap. We have no test against measurement on compounds of Po or At, and in our tests on 56 of Tl, Pb or Bi, HSE06 without spin–orbit coupling missed the measured gap by 0.5 eV on average, and was usually too wide.", "Coordinates of k are in the reciprocal axes of the conventional cell.", "The remaining notes are on the crystal's structure and ground state.", "Nearly all the compounds of Po from which the hull is built are copies of like elements' compounds, so a missing competing phase is likelier than usual.", "The ground state's two gaps alone don't show whether spin–orbit coupling has inverted the bands.", "Without spin–orbit coupling, the gap in r²SCAN+rVV10 of a compound of Pb, Bi or Po can be far wider than the real one, as it is in PbTe and Bi₂Te₃.", "With spin–orbit coupling a gap in r²SCAN+rVV10 is usually too narrow, unless the bands are inverted, so it needn't be nearer the real one than the gap without."], "caution": "Some of these results are doubtful; see the notes after them.", "structure": {"cell": {"a": 9.066, "b": 10.508, "c": 7.928, "beta": 120.45}, "sites": [["K", "4e", 0, 0.1643, 0.25], ["Sb", "4e", 0, 0.579, 0.25], ["Po", "8f", 0.239, 0.4113, 0.2167]], "relaxed_in": "r²SCAN+rVV10", "starting_structure": "a guess, made by putting other elements into another crystal's structure, with its cell estimated from like compounds, by learned potentials and a fit to DFT's volumes"}, "values": {"refractive_index_at_long_wavelengths": 3.36, "electronic_permittivity": 11.5, "refractive_index_at_589_nm": 4.23, "refractive_index_at_589_nm_by_polarisation": {"along b": 3.2, "at 7° from a": 3.81, "nearly perpendicular to the ab plane": 5.68}, "birefringence_at_long_wavelengths": 1.089, "birefringence_at_589_nm": 2.483, "abbe_number": null, "onset_of_direct_absorption_at_1_per_μm_eV": 1.0, "onset_above_band_gap_eV": 0.1, "onset_of_direct_absorption_at_10_per_μm_eV": 1.82, "direct_absorption_at_589_nm_per_μm": 39, "efficiency_of_an_ideal_solar_cell_0.5_μm_thick_by_direct_absorption_percent": 26.8}, "ground_state": {"method": "r²SCAN+rVV10", "program": "dft", "energy_above_hull_meV_per_atom": 48, "magnetic_order": "none"}, "notes_on_the_results": {"notes": ["Spin–orbit coupling takes much of HSE06's gap, so this spectrum, which lacks it, may be far from the real one.", "Every transition is moved up by 0.28 eV, which makes the least direct gap 0.98 eV, as in HSE06. The band gap in HSE06 is 0.90 eV, and without phonons nothing is absorbed between the two.", "The transition across r²SCAN+rVV10's least direct gap, at a point near k = (0.17, 1, −0.25), is allowed: its Kane energy 2|p|²/m is 1.03 eV, as a mean over polarisations.", "Some polarisation reaches 1 per μm at 0.98 eV, and at 1.36 eV all of them do, a spread of 0.38 eV. The first polarisation lies at 26° from a and the last at 51° from c, 84° apart.", "Up to 8 eV, the mean ε₂, smoothed by 0.1 eV, has peaks of 19 at 2.3 eV, 13 at 3.1 eV and 5.2 at 6.3 eV.", "Light of 589 nm lies above the direct gap, so the index there is the real part of a complex one, which we haven't tested and which can change fast with the wavelength. The mean index doesn't rise from 656 nm to 486, where it is 4.61 and 3.10, so it has no Abbe number.", "The mean indices, the absorption, its onsets and the efficiency are from n and k averaged over the three principal polarisations, whose permittivities are the eigenvalues of the complex tensor. The electronic permittivity is the mean of those eigenvalues in the static limit, and so needn't be the mean index squared. At 589 nm the three polarisations have indices of 3.20, 3.80 and 5.69, and coefficients 4πk/λ of 17, 18 and 81 per μm. The onsets that are given for single polarisations are for linear ones, which needn't be these. Where the polarisations differ much, a real film or powder can be far from their mean, depending on its grains' size and orientation.", "Sunlight (AM1.5G) offers 52.1 mA/cm² above the band gap of 0.90 eV, of which a film 500 nm thick on a mirror, with no reflection at its front, absorbs 47.6 by direct transitions. With only the radiative loss of a perfect absorber with that gap, a film's efficiency would be 26.8%.", "Spin–orbit coupling, which is left out, narrows the least direct gap by 0.34 eV, and may move the onsets by as much. A solar cell's efficiency could be far from this one.", "Spin–orbit coupling may invert these bands, which would make this spectrum's edge false.", "The remaining notes are on the crystal's structure and ground state.", "Another structure of this formula, one built by analogy with a form of NaSbTe₂, in space group R-3m, lies 21 meV per atom below the crystal."]}, "run_times": {"this_property": ["HSE06 single point with band energies (8 atoms, 48 k-points, bands at 7 k-points): 73 s on 16 vCPUs (Intel Xeon).", "r²SCAN+rVV10 single point with independent-particle optics, 2 runs (8 atoms, 96 k-points): 63 s (1 k-point for the optics, 15 empty bands) and 35 min (55 empty bands, k·p interpolation between the k-points) on 4 vCPUs (Intel Xeon).", "Together these used 2.8 vCPU-hours."]}}